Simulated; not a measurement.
{"formula": "Rb3NaBe2F8", "space_group": "P-3m1", "property": "orbital make-up of the electronic states", "method": {"name": "r²SCAN, with Löwdin's projections of the states", "program": "our DFT code", "known_error": "In our tests on 61 crystals, our DFT code and VASP agreed within 0.05 eV on a centre and 1 point on a share nine times in ten, but another choice of orbitals often changes a share by 10 to 60% of itself, and typically moves a centre by 0.1 eV, or by 0.3 for an early metal's d and 0.7 for a metal's p."}, "notes": ["Our DFT code projects the states on free atoms' orbitals, made orthogonal by Löwdin's method, and our own script averages over energy, so counts and shares are approximate.", "A shell's centre is the mean energy of the middle 80% of its filled states, over all its element's atoms, and its marks are the means around their 10% and 90% points. Its count includes its share of the bonds, so a formally empty shell has one too.", "What a shell has below the lowest energy that is counted, as in the 2s bands of N, O and F, is left out, so its count can be short.", "Energies are from the valence-band top, and states are counted down to −12 eV, or −17 for Rb 4p. A shell may have gaps between its marks, so its centre is a mean and needn't be a level. Weight in a distant band can pull a mark far out, and the centre too.", "The shares of the highest filled and the lowest empty state are means over any states that are degenerate with them. Those within 0.3 eV can differ, since a flatter band nearby can outweigh that state.", "These states are calculated without spin–orbit coupling, which would split Rb 4p.", "The remaining notes are on the crystal's structure and ground state.", "The gap of a halide in r²SCAN is typically 25 to 35% too narrow, by our tests."], "caution": "Some of these results are doubtful; see the notes after them.", "values": {"filled_shells": {"Rb 4p": {"electrons_per_atom": 5.9, "centre_eV": -6.79, "lower_mark_eV": -7.0, "upper_mark_eV": -6.4}, "F 2p": {"electrons_per_atom": 5.7, "centre_eV": -1.27, "lower_mark_eV": -2.8, "upper_mark_eV": -0.2}}, "shares_within_0.3_eV_of_the_valence_band_top_percent": {"F 2p": 99, "the rest": 1}, "shares_within_0.3_eV_of_the_conduction_band_bottom_percent": {"F 2p": 1, "the rest": 99}, "shares_of_the_highest_filled_state_percent": {"F 2p": 99, "the rest": 1}, "shares_of_the_lowest_empty_state_percent": {"the rest": 100}}, "structure": {"cell": {"a": 5.722, "c": 7.452}, "sites": [["Rb", "1a", 0, 0, 0], ["Rb", "2d", "1/3", "2/3", 0.3232], ["Na", "1b", 0, 0, 0.5], ["Be", "2d", "1/3", "2/3", 0.7585], ["F", "2d", "1/3", "2/3", 0.9617], ["F", "6i", 0.1857, 0.8143, 0.6816]], "relaxed_in": "r²SCAN", "starting_structure": "a measured one from the Crystallography Open Database"}, "ground_state": {"method": "r²SCAN", "program": "our DFT code", "energy_above_hull_meV_per_atom": 0, "magnetic_order": "none"}, "notes_on_the_results": {"notes": ["The highest energy at which Rb 4p holds most of the states is −6.49 eV, and the next band begins 2.95 eV above that.", "The rest of the states lies in shells that aren't named, such as most elements' outer s, or in no orbital, as between the atoms. At the conduction-band bottom it is so large that the named shells are a poor description. Most metals' empty p shells aren't projected on, so their neighbours' counts and shares take in part of that weight."]}, "run_times": {"this_property": ["Our DFT code, r²SCAN single point with density of states (14 atoms, 100 k-points, 968-point k-mesh for the density of states): 11 s on 16 vCPUs (AMD EPYC)."]}}